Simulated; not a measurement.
{"formula": "Sr4PtN", "space_group": "C2/c", "property": "Bader charges", "method": {"name": "r²SCAN, with Bader's analysis of the density", "program": "our DFT code", "known_error": "In our tests on over 100 crystals, our DFT code's and VASP's mean charges of an element differed by 0.01 e in the median, and by about 0.3 e at most, in perchlorates, where our DFT code's match a calculation with all the electrons."}, "notes": ["Sites are numbered by element in the order of the structure's list, and are given only where an element's atoms differ by 0.05 e or more.", "A Bader charge is not an oxidation state: in a salt it's usually smaller, and in an alloy it also counts how the atoms share the space.", "Our own script averages the atoms' charges, and gives any maximum of the density on a bond between two like atoms of a non-metal or metalloid to those atoms.", "Electrons between the atoms, as in an electride, count as an atom's unless the density has a maximum there.", "The values leave out spin–orbit coupling."], "structure": {"cell": {"a": 8.947, "b": 15.007, "c": 6.751, "beta": 126.89}, "sites": [["Sr", "8f", 0.1425, 0.1975, 0.1482], ["Sr", "8f", 0.2402, 0.0343, 0.7125], ["Pt", "4e", 0, 0.6283, 0.25], ["N", "4e", 0, 0.0728, 0.25]], "relaxed_in": "r²SCAN", "starting_structure": "a calculated one from the Alexandria database"}, "values": {"mean_charges_e": {"Sr": 1.14, "Pt": -2.49, "N": -2.05}, "charges_of_unlike_sites_e": {"Sr1": 0.98, "Sr2": 1.3}, "mean_basin_volumes_Å3": {"Sr": 25.6, "Pt": 54.1, "N": 24.5}}, "ground_state": {"method": "r²SCAN", "program": "our DFT code", "energy_above_hull_meV_per_atom": 108, "magnetic_order": "none"}, "run_times": {"this_property": ["Our DFT code, r²SCAN single point with Bader charges (12 atoms, 288 k-points): 19 s on 16 vCPUs (AMD EPYC)."]}}